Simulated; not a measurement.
{"formula": "Zr2CuAg", "space_group": "P4mm", "property": "plasma frequency and Fermi velocity", "method": {"name": "r²SCAN", "program": "The DFT code and BoltzTraP2 26.3.1", "known_error": "In our tests on 28 metals, its plasma frequencies missed the measured ones by 13% in the median and were mostly too high, most of all in the magnets Fe and FeSn, at 1.7 and 2.6 times the measured."}, "notes": ["BoltzTraP2 interpolated the bands from 252 irreducible k-points. The sums over the Fermi surface are at 300 K, without spin–orbit coupling. The plasma frequency is Drude's, unscreened. All electrons are taken to have one mean free path λ, which isn't calculated. Correlations that make electrons heavier are left out."], "values": {"plasma_frequency_eV": 4.58, "rms_fermi_velocity_1e5_m_per_s": 5.16, "resistivity_times_mean_free_path_1e-16_ohm_m2": 12.4, "lowest_plasma_frequency_eV": 4.22, "highest_plasma_frequency_eV": 4.76, "resistivity_times_mean_free_path_along_best_axis_1e-16_ohm_m2": 11.4, "resistivity_times_mean_free_path_along_worst_axis_1e-16_ohm_m2": 15.2}, "structure": {"cell": {"a": 3.384, "c": 6.525}, "sites": [["Zr", "1a", 0, 0, 0], ["Zr", "1b", 0.5, 0.5, 0.3023], ["Cu", "1a", 0, 0, 0.5303], ["Ag", "1b", 0.5, 0.5, 0.7427]], "relaxed_in": "r²SCAN", "starting_structure": "a calculated one from the Alexandria database"}, "ground_state": {"method": "r²SCAN", "program": "dft", "energy_above_hull_meV_per_atom": 38, "magnetic_order": "none"}, "notes_on_the_results": {"notes": ["The plasma frequency is 4.76 eV in the ab plane and 4.22 along c, with a root mean square of 4.58. On their own k-mesh, these sums have 0.56 states per eV and atom at the Fermi level.", "The resistivity times λ is 11.4 × 10⁻¹⁶ Ω m² in the ab plane and 15.2 along c, with a harmonic mean of 12.4."]}, "run_times": {"this_property": ["r²SCAN single point with band energies, 3 runs (4 atoms, 576 k-points): from 16 s (bands at 105 k-points) to 30 s (bands at 320 k-points) on 4 vCPUs (AMD EPYC), summing to 64 s.", "BoltzTraP2, band interpolation and Boltzmann transport, 2 runs (4 atoms, 2 bands): 4 s (105 irreducible k-points) and 4 s (252 irreducible k-points) on 4 vCPUs (AMD EPYC).", "Together these used 4.8 vCPU-minutes."]}}